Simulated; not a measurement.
{"formula": "GeAsP", "space_group": "P2_1", "property": "Seebeck coefficient against doping and temperature", "of": {"carriers": "electrons"}, "method": {"name": "Boltzmann equation at a constant relaxation time, on HSE06's bands with spin–orbit coupling, as our own script fitted them to its levels and r²SCAN's", "program": "The DFT code and BoltzTraP2 26.3.1", "known_error": "In our only tests with gaps over 1 eV in r²SCAN, on three oxides and TiCoSb, whose gaps reach 2.2 eV, it fell short of all 14 measured coefficients, typically by a third."}, "notes": ["BoltzTraP2 interpolated the bands from 607 k-points that symmetry leaves distinct, and misses further points near the edges by about 3 meV.", "Each mass is that of one parabolic band with as many electrons and the same conductivity or Seebeck coefficient.", "The values without an axis are for grains of all orientations side by side. In so low a symmetry the axes are the conductivity's principal ones, which are found anew at each doping and temperature.", "While one sign of carrier conducts, the coefficient depends on how the relaxation time changes with energy, and not on its length. The second set of values has scattering in proportion to the density of states, which in doped crystals missed measurements by more, nearly always falling short, and sometimes had the wrong sign.", "Doping only moves the Fermi level in the static crystal's bands, which is crude at 10²¹ per cm³. Phonon drag and polarons are left out, and whether the crystal can be so doped or so heated isn't calculated."], "caution": "The crystal's structure or ground state is in some doubt; see the notes after the results.", "structure": {"cell": {"a": 5.103, "b": 5.104, "c": 5.177, "beta": 89.97}, "sites": [["Ge", "2a", 0.2452, 0, 0.0001], ["As", "2a", 0.4068, 0.6559, 0.2918], ["P", "2a", 0.0837, 0.3329, 0.2686]], "relaxed_in": "r²SCAN+rVV10", "starting_structure": "a calculated one from the Alexandria database"}, "values": {"net_doping_per_cm3": [1e+18, 1e+19, 1e+20, 1e+21], "seebeck_coefficient_microvolt_per_K": {"300 K": [-433, -244, -92, -28], "600 K": [-535, -339, -160, -58], "900 K": [-596, -398, -212, -87]}, "seebeck_coefficient_with_scattering_by_density_of_states_microvolt_per_K": {"300 K": [-354, -175, -58, 9], "600 K": [-466, -273, -108, 8], "900 K": [-525, -329, -147, -4]}, "seebeck_coefficient_by_axis_microvolt_per_K": {"best conducting": {"300 K": [-434, -244, -93, -27], "600 K": [-536, -340, -160, -56], "900 K": [-596, -399, -211, -84]}, "second": {"300 K": [-433, -244, -92, -30], "600 K": [-534, -338, -159, -61], "900 K": [-596, -398, -212, -90]}, "third": {"300 K": [-433, -244, -92, -29], "600 K": [-535, -339, -159, -60], "900 K": [-596, -398, -212, -89]}}, "conductivity_over_relaxation_time_1e18_per_ohm_m_s": {"300 K": [0.1, 1.0, 9.8, 76], "600 K": [0.098, 0.98, 9.4, 73], "900 K": [0.092, 0.92, 8.9, 68]}, "conductivity_over_relaxation_time_by_axis_1e18_per_ohm_m_s": {"best conducting": {"300 K": [0.12, 1.2, 11, 87], "600 K": [0.11, 1.1, 11, 84], "900 K": [0.11, 1.1, 10, 78]}, "second": {"300 K": [0.096, 0.95, 9.1, 70], "600 K": [0.091, 0.91, 8.8, 68], "900 K": [0.086, 0.85, 8.3, 64]}, "third": {"300 K": [0.095, 0.94, 9.0, 69], "600 K": [0.09, 0.9, 8.7, 67], "900 K": [0.085, 0.84, 8.2, 63]}}, "undoped_seebeck_coefficient_microvolt_per_K": {"900 K": -218}, "undoped_seebeck_coefficient_with_scattering_by_density_of_states_microvolt_per_K": {"900 K": -597}, "undoped_seebeck_coefficient_by_axis_microvolt_per_K": {"best conducting": {"900 K": -47}, "second": {"900 K": -302}, "third": {"900 K": -406}}, "undoped_conductivity_over_relaxation_time_1e18_per_ohm_m_s": {"900 K": 0.0018}, "undoped_conductivity_over_relaxation_time_by_axis_1e18_per_ohm_m_s": {"best conducting": {"900 K": 0.0023}, "second": {"900 K": 0.0016}, "third": {"900 K": 0.0014}}, "undoped_carriers_of_each_sign_per_cm3": {"900 K": 1.2e+16}, "fermi_level_above_the_conduction_band_bottom_eV": {"300 K": [-0.06, 0.01, 0.12, 0.45], "600 K": [-0.18, -0.06, 0.1, 0.43], "900 K": [-0.33, -0.15, 0.06, 0.4]}, "conductivity_mass_in_electron_masses": {"300 K": [0.27, 0.28, 0.29, 0.37], "600 K": [0.29, 0.29, 0.3, 0.39], "900 K": [0.31, 0.31, 0.32, 0.41]}, "seebeck_mass_in_electron_masses": {"300 K": [0.63, 0.65, 0.7, 0.95], "600 K": [0.69, 0.69, 0.72, 0.99], "900 K": [0.74, 0.74, 0.76, 1.0]}, "highest_power_factor_over_relaxation_time_1e10_W_per_m_K2_s": {"300 K": 8.6, "600 K": 25, "900 K": 52}, "doping_at_that_power_factor_per_cm3": {"300 K": 6e+19, "600 K": 1e+21, "900 K": 1e+21}, "seebeck_coefficient_at_that_power_factor_microvolt_per_K": {"300 K": -124, "600 K": -58, "900 K": -87}, "with_a_coefficient_of_at_least_100_microvolt_per_K": {"highest_power_factor_over_relaxation_time_1e10_W_per_m_K2_s": {"600 K": 25, "900 K": 50}, "doping_at_that_power_factor_per_cm3": {"600 K": 2e+20, "900 K": 7e+20}, "seebeck_coefficient_at_that_power_factor_microvolt_per_K": {"600 K": -125, "900 K": -101}}, "gap_of_these_bands_eV": 1.42}, "ground_state": {"method": "r²SCAN+rVV10", "program": "dft", "energy_above_hull_meV_per_atom": 23, "magnetic_order": "none"}, "notes_on_the_results": {"notes": ["The bands are r²SCAN's, corrected by a fit to HSE06's own levels at 62 k-points. Near the edges the fit misses a point that is left out of it by about 6 meV, on average.", "The bands have a gap of 1.42 eV, against a gap of 1.11 eV in r²SCAN with spin–orbit coupling.", "Within 0.3 eV of their bottom, the conduction bands have minima at a point near k = (0.26, 0.26, 0) (4 valleys, in one spin–orbit branch) and at a point near k = (0.26, 0.26, 0) (4 valleys, in one spin–orbit branch, 0.03 eV higher). Here k is in the reciprocal axes of the conventional cell. Valleys with a barrier of under 15 meV between them count as one. Where the coupling parts the spins, a valley that is named for a point may lie beside it.", "The undoped values hang on the gap, and the coefficient above all on the assumption that electrons and holes have the same relaxation time. At 900 K they hold only for a perfect crystal, since a real one's defects can outnumber so few carriers. At 300 and 600 K the gap is too wide for the sums to give them.", "The highest power factor is sought among the dopings of 10¹⁷ to 10²¹ per cm³ that give the coefficient the carriers' own sign, and leave the Fermi level within 0.5 eV of the gap. At 600 and 900 K it is still rising at one of those limits. At 600 and 900 K its coefficient is under 100 μV/K in size, so the carriers' own conduction of heat would leave a poor thermoelectric.", "The remaining notes are on the crystal's structure and ground state.", "At its size, the gap in r²SCAN+rVV10 is typically 20 to 40% too narrow, by our tests, and can be under half the real one."]}, "run_times": {"this_property": ["r²SCAN single point, 2 runs (6 atoms): 9 s (90 k-points) and 12 s (250 k-points) on 4 vCPUs (AMD EPYC).", "r²SCAN single point with band energies, 3 runs (6 atoms, 90 k-points): from 10 s (bands at 54 k-points) to 15 s (bands at 135 k-points) on 4 vCPUs (AMD EPYC), summing to 39 s.", "r²SCAN+SOC single point with band energies, 6 runs (6 atoms, 90 k-points): from 7 s (bands at 14 k-points) to 19 s (bands at 133 k-points) on 16 vCPUs, summing to 92 s.", "r²SCAN+SOC single point with band energies (6 atoms, 90 k-points, bands at 5 k-points): 16 s on 4 vCPUs (AMD EPYC).", "Gaussian-process model of a hybrid's correction to the bands, 3 runs: 2 s each on 4 vCPUs, summing to 6 s.", "HSE06+SOC single point with band energies, 2 runs (6 atoms, 36 k-points, light settings): 44 s (bands at 20 k-points) and 83 s (bands at 28 k-points) on 16 vCPUs (AMD EPYC).", "BoltzTraP2, band interpolation and Boltzmann transport (6 atoms, 14 bands, 607 irreducible k-points): 8 s on 4 vCPUs (Intel Xeon).", "BoltzTraP2, band interpolation and search for valleys (6 atoms, 14 bands, 607 irreducible k-points): 5 s on 4 vCPUs (Intel Xeon).", "Together these used 65 vCPU-minutes."]}}